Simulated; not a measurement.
{"formula": "MgZn4S5", "space_group": "P3m1", "property": "electric field gradients and quadrupole couplings", "method": {"name": "r²SCAN", "program": "dft", "known_error": "In our tests on 74 crystals, 83 quadrupole couplings of various elements lay typically 10% from the measured ones, and within 25% four times in five, though small ones can be far off."}, "notes": ["The gradients are for atoms at rest. Vzz is the tensor's principal value of largest size. A coupling is the size of eQVzz/h, for the isotope's tabulated quadrupole moment Q (Stone, IAEA, INDC(NDS)-0833, 2021). A site's number counts its element's sites in the structure's order.", "The remaining notes are on the crystal's structure and ground state.", "The gap in r²SCAN is typically 20 to 30% too narrow, by our tests."], "values": {"sites": {"Mg1": {"Vzz_1e21_V_per_m2": 0.147, "asymmetry": 0.0, "isotope": "25Mg", "quadrupole_coupling_size_MHz": 0.706, "highest_NQR_line_MHz": 0.212}, "Mg2": {"Vzz_1e21_V_per_m2": 0.138, "asymmetry": 0.0, "isotope": "25Mg", "quadrupole_coupling_size_MHz": 0.662, "highest_NQR_line_MHz": 0.199}, "Zn1": {"Vzz_1e21_V_per_m2": -0.178, "asymmetry": 0.0, "Vzz_axis": "along c (towards a neighbouring S)", "isotope": "67Zn", "quadrupole_coupling_size_MHz": 0.526, "highest_NQR_line_MHz": 0.158}, "Zn2": {"Vzz_1e21_V_per_m2": -0.164, "asymmetry": 0.0, "Vzz_axis": "along c (towards a neighbouring S)", "isotope": "67Zn", "quadrupole_coupling_size_MHz": 0.484, "highest_NQR_line_MHz": 0.145}, "Zn3": {"Vzz_1e21_V_per_m2": -0.153, "asymmetry": 0.0, "Vzz_axis": "along c (towards a neighbouring S)", "isotope": "67Zn", "quadrupole_coupling_size_MHz": 0.45, "highest_NQR_line_MHz": 0.135}, "Zn4": {"Vzz_1e21_V_per_m2": -0.21, "asymmetry": 0.0, "Vzz_axis": "along c (towards a neighbouring S)", "isotope": "67Zn", "quadrupole_coupling_size_MHz": 0.609, "highest_NQR_line_MHz": 0.183}, "Zn5": {"Vzz_1e21_V_per_m2": 0.123, "asymmetry": 0.0, "Vzz_axis": "along c (towards a neighbouring S)", "isotope": "67Zn", "quadrupole_coupling_size_MHz": 0.362, "highest_NQR_line_MHz": 0.108}, "Zn6": {"Vzz_1e21_V_per_m2": -0.165, "asymmetry": 0.0, "Vzz_axis": "along c (towards a neighbouring S)", "isotope": "67Zn", "quadrupole_coupling_size_MHz": 0.486, "highest_NQR_line_MHz": 0.146}, "Zn7": {"Vzz_1e21_V_per_m2": -0.166, "asymmetry": 0.0, "Vzz_axis": "along c (towards a neighbouring S)", "isotope": "67Zn", "quadrupole_coupling_size_MHz": 0.488, "highest_NQR_line_MHz": 0.146}, "Zn8": {"Vzz_1e21_V_per_m2": -0.49, "asymmetry": 0.0, "Vzz_axis": "along c (towards a neighbouring S)", "isotope": "67Zn", "quadrupole_coupling_size_MHz": 1.43, "highest_NQR_line_MHz": 0.43}, "S1": {"Vzz_1e21_V_per_m2": -3.42, "asymmetry": 0.0, "isotope": "33S", "quadrupole_coupling_size_MHz": 5.73, "highest_NQR_line_MHz": 2.87}, "S2": {"Vzz_1e21_V_per_m2": -0.183, "asymmetry": 0.0, "isotope": "33S", "quadrupole_coupling_size_MHz": 0.307, "highest_NQR_line_MHz": 0.153}, "S3": {"Vzz_1e21_V_per_m2": -0.159, "asymmetry": 0.0, "isotope": "33S", "quadrupole_coupling_size_MHz": 0.266, "highest_NQR_line_MHz": 0.133}, "S4": {"Vzz_1e21_V_per_m2": -0.16, "asymmetry": 0.0, "isotope": "33S", "quadrupole_coupling_size_MHz": 0.268, "highest_NQR_line_MHz": 0.134}, "S5": {"Vzz_1e21_V_per_m2": -3.4, "asymmetry": 0.0, "isotope": "33S", "quadrupole_coupling_size_MHz": 5.7, "highest_NQR_line_MHz": 2.85}, "S6": {"Vzz_1e21_V_per_m2": 5.05, "asymmetry": 0.0, "isotope": "33S", "quadrupole_coupling_size_MHz": 8.48, "highest_NQR_line_MHz": 4.24}, "S7": {"Vzz_1e21_V_per_m2": 5.04, "asymmetry": 0.0, "isotope": "33S", "quadrupole_coupling_size_MHz": 8.46, "highest_NQR_line_MHz": 4.23}, "S8": {"Vzz_1e21_V_per_m2": -0.156, "asymmetry": 0.0, "isotope": "33S", "quadrupole_coupling_size_MHz": 0.261, "highest_NQR_line_MHz": 0.131}, "S9": {"Vzz_1e21_V_per_m2": -0.16, "asymmetry": 0.0, "isotope": "33S", "quadrupole_coupling_size_MHz": 0.269, "highest_NQR_line_MHz": 0.134}, "S10": {"Vzz_1e21_V_per_m2": -0.145, "asymmetry": 0.0, "isotope": "33S", "quadrupole_coupling_size_MHz": 0.244, "highest_NQR_line_MHz": 0.122}}}, "structure": {"cell": {"a": 3.844, "c": 31.549}, "sites": [["Mg", "1a", 0, 0, 0], ["Mg", "1a", 0, 0, 0.2048], ["Zn", "1a", 0, 0, 0.4055], ["Zn", "1a", 0, 0, 0.6023], ["Zn", "1a", 0, 0, 0.7991], ["Zn", "1b", "1/3", "2/3", 0.1022], ["Zn", "1b", "1/3", "2/3", 0.3071], ["Zn", "1b", "1/3", "2/3", 0.5039], ["Zn", "1b", "1/3", "2/3", 0.7007], ["Zn", "1b", "1/3", "2/3", 0.8974], ["S", "1a", 0, 0, 0.1269], ["S", "1a", 0, 0, 0.3313], ["S", "1a", 0, 0, 0.5281], ["S", "1a", 0, 0, 0.7249], ["S", "1a", 0, 0, 0.9221], ["S", "1b", "1/3", "2/3", 0.0283], ["S", "1b", "1/3", "2/3", 0.2331], ["S", "1b", "1/3", "2/3", 0.4297], ["S", "1b", "1/3", "2/3", 0.6265], ["S", "1b", "1/3", "2/3", 0.8233]], "relaxed_in": "r²SCAN", "starting_structure": "a calculated one from the Alexandria database"}, "ground_state": {"method": "r²SCAN", "program": "dft", "energy_above_hull_meV_per_atom": 17, "magnetic_order": "none"}, "run_times": {"this_property": ["r²SCAN single point with electric field gradients (20 atoms, 144 k-points): 22 s on 4 vCPUs (AMD EPYC)."]}}